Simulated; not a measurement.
{"formula": "PuTi2O6", "space_group": "C2/m", "property": "relaxed structure and formation energy", "method": {"name": "r²SCAN+U (U = 1 eV on Pu and 1.4 eV on Ti)", "program": "dft", "known_error": "On 18 oxides and halides of Np and Pu in our tests, each left out of the fit of its elements' energies, it missed measured formation enthalpies by 0.04 eV per atom on average, but, partly against estimated enthalpies, it put some halides 0.05 to 0.27 too low."}, "notes": ["A learned potential took the relaxation's first steps, and DFT finished it. No distortion of lower symmetry was looked for, except any that an order of spins or orbitals brings, so the crystal may be unstable against one.", "The values with spin–orbit coupling rest on a further run, with no atom moved and the spins started along c. All the others leave it out.", "The hull is built from a list of measured and predicted phases of these elements, in the same method. Most of those were relaxed by a learned potential and then loosely by DFT, which in a few left the potential's cell as it was.", "The energies of the metals with a U, and of O₂, F₂ and Cl₂, each have a shift that is fitted to measured formation enthalpies.", "The density takes Pu's mass number as 244.", "A label such as O1 counts that element's sites, in the structure's order.", "The formation energy is relative to Pu's fitted energy, Ti's fitted energy and O₂'s fitted energy.", "The moments on plutonium are the spins alone, without the orbital moment, which opposes the spin and is usually as large or larger. The real moments on plutonium, and their order, may be quite different, or they may vanish.", "Plutonium has no stable isotope, so this crystal is radioactive.", "The formation energy isn't corrected for spin–orbit coupling.", "In our tests on NpO₂ and PuO₂, the gap in r²SCAN+U was 0.9 to 1.4 eV too narrow (against the measured gaps in McCleskey et al., J. Appl. Phys. 113, 013515, 2013).", "r²SCAN+U can choose the wrong magnetic order, or give one to a crystal that really has none."], "caution": "Some of these results are doubtful; see the notes after them.", "structure": {"cell": {"a": 9.864, "b": 3.757, "c": 6.926, "beta": 119.6}, "sites": [["Pu", "2a", 0, 0, 0], ["Ti", "4i", 0.1771, 0, 0.6111], ["O", "4i", 0.0235, 0, 0.6921], ["O", "4i", 0.2758, 0, 0.4], ["O", "4i", 0.3509, 0, 0.8986]], "relaxed_in": "r²SCAN+U (U = 1 eV on Pu and 1.4 eV on Ti)", "before_relaxation": {"source": "a calculated one from the Open Quantum Materials Database", "space_group": "C2/m", "cell": {"a": 9.861, "b": 3.771, "c": 6.92, "beta": 119.32}, "sites": [["Pu", "2a", 0, 0, 0], ["Ti", "4i", 0.1775, 0, 0.6107], ["O", "4i", 0.0224, 0, 0.6931], ["O", "4i", 0.2775, 0, 0.4014], ["O", "4i", 0.3493, 0, 0.9018]]}}, "values": {"formation_energy_eV_per_atom": -3.403, "energy_above_hull_meV_per_atom": 2, "band_gap_eV": 1.66, "gap_is_direct": false, "least_direct_gap_eV": 1.81, "density_g_per_cm3": 6.48, "volume_Å3_per_atom": 12.4, "magnetic_order": "ferromagnetic", "kind_of_order_is_decided_in_this_method": false, "net_moment_μB_per_formula_unit": 4.0, "band_gap_with_spin_orbit_eV": 1.62, "dimensions_of_bonding": 3, "is_polar": false, "nearest_neighbours_Å": {"Ti–O": 1.86, "Pu–O": 2.26}, "neighbours": {"Pu": "8 O (2 at 2.26, 4 at 2.27 and 2 at 2.76 Å)", "Ti": "6 O at 1.86 to 2.12 Å [TiO₆ octahedron, uneven bonds, angles 77 to 105°]", "O1": "2 Ti at 1.86 and 2.05 Å and 1 Pu at 2.26 Å", "O2": "3 Ti (2 at 1.95 and 1 at 2.12 Å) and 1 Pu at 2.76 Å", "O3": "1 Ti at 1.88 Å and 2 Pu at 2.27 Å"}, "shortest_distances_of_other_pairs_Å": {"Ti–Ti": 3.04, "Pu–Ti": 3.53, "Pu–Pu": 3.76}, "lowest_mixture_of_other_formulas": [{"formula": "TiO2", "space_group": "I4_1/amd", "share_of_atoms": 0.667, "formation_energy_eV_per_atom": -3.301, "structure_is_from": "the Materials Project"}, {"formula": "PuO2", "space_group": "Fm-3m", "share_of_atoms": 0.333, "formation_energy_eV_per_atom": -3.613, "structure_is_from": "the Materials Project"}], "energy_above_that_mixture_meV_per_atom": 2}, "notes_on_the_results": {"notes": ["Through its 8 O, Pu shares edges with 2 Pu and 6 Ti, and corners with 2 Ti. Through its 6 O, Ti shares edges with 3 Pu and 3 Ti, and corners with 1 Pu and 2 Ti (Ti–O–Ti 150°).", "The TiO₂ in the mixture lies 8 meV per atom below its usual form, which is in space group P4_2/mnm (COD 9001681).", "Learned potentials relaxed some other structures of this formula and put them higher, and DFT didn't calculate them, so one may still be lower. The nearest is in space group P-31m, and is estimated to lie about 40 meV per atom higher.", "The relaxed crystal is itself among the listed phases, one built by analogy with a form of UTi₂O₆.", "The magnetic order is undecided, since the lowest states are too close to rank with confidence.", "The gap depends on the order: in r²SCAN+U and on the same k-points, another state, with opposed spins and no net moment, has a gap that is 0.30 eV wider.", "Occupations of the f and d shells' natural orbitals, out of 1 for each spin, with U = 1 eV on Pu and 1.4 eV on Ti: Pu, majority 0.99 × 4, 0.19, 0.13, 0.09 and minority 0.14, 0.10, 0.09, 0.04, 0.03 × 2, 0.02; Ti, 0.30, 0.28, 0.18 × 2, 0.15 in both spins. These 5f orbitals are found without spin–orbit coupling, which would mix them, so the real states are combinations of them.", "The electrons with a U may settle in several states, and this is the lowest that a search found in this cell.", "The band gap is indirect, from Γ to the zone-boundary point k = (0.5, 0.5, −0.5). Both edges of the gap belong to the majority spin. The least direct gap within one spin lies at Γ. Here k is in the reciprocal axes of the conventional cell."]}, "run_times": {"relaxation_and_ground_state": ["The learned potential PET-OMat, first guess at the structure, which DFT may not use (9 atoms): 8 s on 4 vCPUs (AMD EPYC).", "r²SCAN+U single point, 11 runs (spin-polarised): from 9 s (9 atoms, 96 k-points, light settings) to 32 s (9 atoms, 100 k-points) on 4 vCPUs, summing to 3.7 min.", "r²SCAN+U single point, 8 runs (spin-polarised): from 16 s (18 atoms, 50 k-points, light settings) to 5.5 min (36 atoms, 144 k-points) on 16 vCPUs (Intel Xeon), summing to 11 min.", "r²SCAN+U search for the lowest filling of the orbitals, 2 runs (9 atoms, 30 k-points, spin-polarised, light settings): 13 to 20 s each on 4 vCPUs.", "r²SCAN+U relaxation (9 atoms, 100 k-points, spin-polarised, 9 steps): 79 s on 16 vCPUs (Intel Xeon).", "r²SCAN+U single point with band energies, 2 runs (9 atoms, 576 k-points, spin-polarised): 34 s (bands at 37 k-points) and 38 s (bands at 157 k-points) on 16 vCPUs (Intel Xeon).", "r²SCAN+U single point with band energies (9 atoms, 60 k-points, bands at 19 k-points, spin-polarised): 28 s on 4 vCPUs (Intel Xeon).", "r²SCAN+U+SOC single point with band energies (9 atoms, 60 k-points, bands at 19 k-points): 29 s on 16 vCPUs (Intel Xeon).", "Together these used 4.0 vCPU-hours."]}}